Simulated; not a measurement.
{"material": "amorphous SiO₂/largely crystalline HfO₂ with an oxide layer of 75% Al and 25% Lu", "family": "dipole layers between amorphous silica and largely crystalline hafnia", "design": {"dopant": "Al", "codopant": "Lu", "share": 25}, "added_cations_1e14_per_cm2": {"Al": 5.44, "Lu": 1.81}, "method": "Learned potentials made this structure. NEP89 quenched the two films, and PET-MAD relaxed them, and then, with every mass set to 25 u, melted the middle of the stack at 5000 K, held it at 3200 K for 4.5 ps, cooled it to 1400 K in 9 ps and then to 100 K, and relaxed it. r²SCAN at 500 eV (PAW, Γ point, dipole correction) then relaxed it for up to 12 steps, towards 0.12 eV/Å. Atoms tagged 0 stayed where the potentials put them, and those tagged 2 moved as one body. The undoped stacks' and crystalline oxides' values were calculated beforehand in the DFT code, with the same PAW files. A threshold shift is the vacuum step of a blank, which is the same stack with a layer of HfO₂, less this stack's.", "check_against_measurements": "This method missed its check: for six elements, differences between mean shifts were 0.32 V off, where 0.25 was allowed and predicting no change gives 0.44. That supports a large change's direction, and not its size. The other quantities are unchecked. Measured with Al alone, in other stacks: +40 mV for each 10¹⁴/cm² (Suarez-Segovia et al., IEEE Electron Device Letters), and +0.12 V for 0.56 nm of its oxide (Zheng et al., IEEE Transactions on Electron Devices, 2022). No measured shift was compared for Lu.", "limits": "There is no silicon channel, gate metal or fixed charge, and the layer was put at the interface by hand. The potentials have no explicit long-range electrostatics. PET-MAD's energies favour large dipoles more than r²SCAN's do, so it probably exaggerates differences between layers. The slab's free faces can set its gap. The melt's height is fixed by an assumed volume for each oxide, which the added thickness mostly repeats.", "note": "This is one small glass. Its step scatters from glass to glass by 0.6 to 1.2 V, depending on the layer, so only the mean of many is a prediction. A state's shares are as the DFT code divides it among the atoms, and another division would give other shares.", "zero_of_the_shifts": "The blank only adds HfO₂ to HfO₂, which should shift nothing, yet its vacuum step lies 0.26 ± 0.05 V from that of the stack with no layer, for an unknown cause. So the zero of these shifts is unsure by about that much, and those from the blank were mostly more negative than the measured ones. This layer's mean shift is negative from the blank and positive from the stack with no layer, so the calculation doesn't show which way it moves a threshold.", "threshold_shift_of_all_cells_V": {"mean": -0.041, "standard_error": 0.077, "cells": 127, "mean_from_the_stack_with_no_layer": 0.223}, "r2SCAN": {"vacuum_step_hafnia_less_silica_eV": -0.498, "slab_gap_eV": 3.603, "highest_filled_state_shares": {"O": 0.94, "Si": 0.01, "Hf": 0.02, "Al": 0.01, "Lu": 0.02}, "lowest_empty_state_shares": {"O": 0.39, "Si": 0.0, "Hf": 0.6, "Al": 0.0, "Lu": 0.0}, "threshold_shift_V": -1.022, "largest_force_left_eV_per_angstrom": 0.608, "dopants": {"Al": {"effective_coordination_number": 4.14, "oxygen_bond_angstrom": 1.799, "share_of_its_oxygens_on_Si": 0.45, "share_of_its_oxygens_on_Hf": 0.45}, "Lu": {"effective_coordination_number": 5.81, "oxygen_bond_angstrom": 2.247, "share_of_its_oxygens_on_Si": 0.2, "share_of_its_oxygens_on_Hf": 0.73}}, "Si_O_Si_bridges": 42, "oxygens_on_one_Si": 11, "O_O_bonds": 0}, "structure_from_the_learned_potentials": {"cell_angstrom": [10.5, 10.5, 29.0], "elements": "O Si O Si O O O Si O O Si Si O O Si Si O Si O Si O O O O O O Si O O Si Si O Si O O O O O O O O O Si O Si Si Si Si O O O O O O O O Si Si O O O O Si Si O O Si O O O O Si O O Hf O Hf O O O O O O O Hf Hf O Hf O O O O O O O O O O O Hf O Hf O O O Hf Hf O Hf O Hf O O O O Hf O O O O O Hf Hf Hf O Hf O Hf O O O O O Hf Hf O Hf Hf Hf O Hf O Hf O O O O Al O O O O Al Al Lu Lu O O O Al O O Al Al", "tags": "10011010111001110001011000111001110010000001100101111000100010110011111012112111111111122212211122222221211122212221212122211111222121122221112211111111111111111111", "positions_angstrom": [[6.678, 0.202, 14.117], [8.084, 5.656, 6.805], [2.458, 1.23, 8.002], [0.494, 1.474, 12.377], [4.037, 6.316, 10.16], [4.621, 7.228, 5.71], [2.535, 2.879, 10.04], [8.967, 0.831, 7.39], [4.447, 3.117, 11.779], [5.959, 7.762, 10.513], [3.099, 2.244, 11.441], [7.81, 8.662, 7.007], [7.625, 8.585, 8.64], [8.466, 6.944, 10.838], [1.341, 7.309, 12.598], [6.147, 8.742, 9.307], [8.011, 5.58, 8.434], [2.859, 3.557, 5.972], [8.404, 7.239, 6.478], [9.055, 3.822, 14.944], [5.014, 1.647, 7.448], [2.098, 5.221, 16.31], [9.724, 2.428, 12.081], [6.356, 9.006, 6.375], [0.539, 3.223, 8.17], [4.599, 8.04, 8.174], [5.877, 3.359, 11.05], [9.096, 4.515, 10.678], [5.043, 6.395, 12.755], [5.016, 5.669, 6.124], [3.93, 6.607, 8.6], [5.141, 9.223, 12.628], [1.232, 7.378, 9.477], [1.638, 6.013, 13.51], [9.648, 1.973, 6.441], [4.716, 5.544, 7.702], [1.836, 2.437, 12.44], [10.43, 6.488, 9.158], [6.643, 5.344, 6.04], [5.637, 10.237, 8.964], [2.336, 6.854, 8.358], [2.965, 3.714, 7.584], [6.07, 1.26, 8.595], [7.2, 2.997, 11.886], [5.301, 6.338, 11.195], [10.417, 3.417, 6.651], [4.815, 8.59, 6.644], [8.955, 8.185, 11.79], [9.85, 0.458, 8.684], [9.32, 9.365, 10.735], [7.753, 8.701, 12.684], [0.346, 0.643, 13.72], [1.674, 7.115, 11.008], [3.967, 4.629, 5.377], [7.546, 1.38, 7.948], [0.984, 8.976, 9.249], [6.472, 9.221, 13.577], [3.644, 0.997, 6.859], [3.87, 9.921, 6.429], [9.304, 4.615, 6.42], [6.063, 4.966, 10.748], [1.226, 3.705, 5.669], [9.006, 5.862, 9.764], [8.689, 3.642, 12.022], [8.76, 9.914, 6.602], [3.258, 1.998, 5.613], [10.488, 10.115, 9.917], [1.664, 1.882, 16.45], [5.906, 2.349, 9.759], [8.677, 4.436, 13.454], [0.706, 0.581, 10.988], [2.073, 2.758, 8.536], [10.15, 2.48, 17.81], [3.262, 9.182, 21.801], [8.721, 3.867, 18.151], [8.499, 7.871, 20.01], [1.51, 8.068, 22.086], [2.6, 4.839, 18.939], [10.358, 10.418, 17.861], [1.519, 7.586, 19.799], [1.327, 9.334, 16.054], [0.041, 4.96, 18.388], [3.359, 10.298, 17.814], [4.981, 2.552, 19.991], [3.319, 1.32, 19.402], [3.412, 6.414, 19.521], [3.351, 0.076, 14.398], [10.261, 0.155, 23.189], [8.509, 4.253, 23.615], [5.008, 4.252, 23.623], [3.31, 7.568, 17.807], [8.512, 1.447, 23.564], [1.512, 9.507, 23.613], [4.985, 7.89, 19.971], [5.241, 5.518, 18.856], [10.099, 7.97, 17.955], [10.26, 9.183, 21.8], [8.509, 9.505, 23.615], [5.01, 6.695, 23.566], [3.262, 5.402, 23.191], [10.257, 1.405, 21.604], [3.262, 0.152, 23.192], [1.507, 6.697, 23.558], [8.606, 2.632, 19.973], [1.506, 1.448, 23.562], [10.306, 1.212, 19.461], [10.105, 6.645, 19.42], [4.949, 0.066, 19.861], [6.76, 0.153, 23.191], [3.263, 3.933, 21.8], [8.509, 2.817, 22.089], [8.45, 0.155, 19.51], [6.756, 3.934, 21.802], [3.262, 1.406, 21.609], [5.011, 9.504, 23.618], [1.53, 3.628, 17.733], [6.755, 6.656, 21.609], [0.183, 3.819, 15.025], [6.758, 9.184, 21.799], [1.534, 2.545, 19.725], [10.26, 6.655, 21.605], [8.509, 8.068, 22.089], [6.759, 5.402, 23.193], [1.444, 9.14, 18.092], [3.592, 2.68, 17.678], [8.403, 9.444, 17.913], [6.926, 2.905, 18.067], [5.025, 9.281, 18.369], [1.513, 4.255, 23.615], [3.262, 6.656, 21.608], [5.014, 1.446, 23.567], [8.261, 5.453, 19.291], [8.512, 6.694, 23.559], [3.495, 1.805, 15.599], [6.744, 6.724, 19.486], [10.261, 3.931, 21.8], [5.01, 8.066, 22.09], [1.512, 2.817, 22.088], [10.261, 5.403, 23.188], [5.569, 2.1, 15.84], [6.697, 1.428, 19.476], [1.577, 0.002, 19.647], [5.009, 2.816, 22.092], [6.759, 1.408, 21.607], [8.358, 0.009, 16.247], [6.458, 0.092, 17.887], [8.552, 2.26, 15.095], [5.075, 6.874, 14.478], [3.512, 7.656, 15.101], [3.488, 0.683, 11.445], [4.884, 5.689, 15.86], [3.072, 3.409, 14.646], [3.631, 10.008, 12.694], [7.131, 1.17, 15.464], [10.364, 0.894, 15.769], [5.293, 3.925, 17.208], [6.254, 8.104, 14.732], [2.234, 8.678, 13.045], [6.765, 8.056, 17.983], [2.482, 9.061, 14.825], [10.26, 7.736, 12.658], [8.396, 4.543, 16.249], [1.73, 4.599, 14.629], [3.349, 6.457, 16.386]]}, "structure_after_r2SCAN": {"cell_angstrom": [10.5, 10.5, 29.0], "elements": "O Si O Si O O O Si O O Si Si O O Si Si O Si O Si O O O O O O Si O O Si Si O Si O O O O O O O O O Si O Si Si Si Si O O O O O O O O Si Si O O O O Si Si O O Si O O O O Si O O Hf O Hf O O O O O O O Hf Hf O Hf O O O O O O O O O O O Hf O Hf O O O Hf Hf O Hf O Hf O O O O Hf O O O O O Hf Hf Hf O Hf O Hf O O O O O Hf Hf O Hf Hf Hf O Hf O Hf O O O O Al O O O O Al Al Lu Lu O O O Al O O Al Al", "tags": "10011010111001110001011000111001110010000001100101111000100010110011111012112111111111122212211122222221211122212221212122211111222121122221112211111111111111111111", "positions_angstrom": [[6.797, 0.267, 14.244], [8.084, 5.656, 6.805], [2.458, 1.23, 8.002], [0.588, 1.508, 12.225], [4.085, 6.288, 10.145], [4.621, 7.228, 5.71], [2.601, 2.968, 9.998], [8.967, 0.831, 7.39], [4.516, 3.186, 11.739], [6.012, 7.741, 10.486], [3.184, 2.316, 11.374], [7.81, 8.662, 7.007], [7.625, 8.585, 8.64], [8.546, 6.964, 10.883], [1.502, 7.375, 12.482], [6.152, 8.748, 9.306], [8.011, 5.58, 8.434], [2.859, 3.557, 5.972], [8.404, 7.239, 6.478], [9.314, 3.938, 14.697], [5.014, 1.647, 7.448], [2.102, 5.306, 15.899], [9.786, 2.41, 11.922], [6.356, 9.006, 6.375], [0.539, 3.223, 8.17], [4.599, 8.04, 8.174], [5.947, 3.379, 11.014], [9.122, 4.49, 10.548], [5.11, 6.437, 12.708], [5.016, 5.669, 6.124], [3.93, 6.607, 8.6], [5.41, 9.435, 12.439], [1.23, 7.387, 9.435], [1.792, 6.007, 13.248], [9.648, 1.973, 6.441], [4.716, 5.544, 7.702], [1.901, 2.497, 12.342], [10.43, 6.488, 9.158], [6.643, 5.344, 6.04], [5.637, 10.237, 8.964], [2.336, 6.854, 8.358], [2.965, 3.714, 7.584], [6.07, 1.26, 8.595], [7.271, 2.966, 11.813], [5.36, 6.33, 11.16], [10.417, 3.417, 6.651], [4.815, 8.59, 6.644], [9.064, 8.221, 11.82], [9.85, 0.458, 8.684], [9.353, 9.414, 10.747], [7.923, 8.736, 12.791], [0.475, 0.628, 13.527], [1.783, 7.151, 10.907], [3.967, 4.629, 5.377], [7.546, 1.38, 7.948], [0.984, 8.976, 9.249], [6.597, 9.337, 13.569], [3.644, 0.997, 6.859], [3.87, 9.921, 6.429], [9.304, 4.615, 6.42], [6.157, 4.98, 10.713], [1.226, 3.705, 5.669], [9.01, 5.891, 9.755], [8.755, 3.626, 11.886], [8.76, 9.914, 6.602], [3.258, 1.998, 5.613], [10.517, 10.126, 9.894], [2.009, 2.164, 16.239], [5.919, 2.37, 9.729], [8.79, 4.504, 13.25], [0.825, 0.633, 10.845], [2.073, 2.758, 8.536], [10.553, 2.889, 17.538], [3.733, 9.703, 21.469], [9.187, 4.344, 17.844], [8.985, 8.387, 19.682], [1.981, 8.589, 21.754], [3.367, 5.47, 17.98], [10.82, 10.81, 17.674], [1.994, 8.032, 19.522], [1.647, 9.663, 15.863], [0.592, 5.306, 18.329], [3.812, 10.714, 17.454], [5.442, 3.074, 19.612], [3.76, 1.706, 19.132], [3.937, 6.929, 19.19], [3.607, 0.163, 14.213], [10.732, 0.676, 22.857], [8.98, 4.774, 23.283], [5.479, 4.773, 23.291], [3.69, 8.022, 17.516], [8.983, 1.968, 23.232], [1.983, 10.028, 23.281], [5.411, 8.41, 19.6], [5.751, 5.964, 18.799], [10.603, 8.321, 17.652], [10.73, 9.703, 21.468], [8.98, 10.025, 23.283], [5.48, 7.216, 23.234], [3.732, 5.923, 22.859], [10.728, 1.926, 21.272], [3.733, 0.672, 22.86], [1.978, 7.217, 23.226], [9.055, 3.113, 19.666], [1.977, 1.969, 23.23], [10.732, 1.664, 19.178], [10.587, 7.053, 19.143], [5.494, 0.54, 19.456], [7.231, 0.674, 22.859], [3.734, 4.454, 21.468], [8.979, 3.338, 21.757], [8.86, 0.632, 19.177], [7.227, 4.454, 21.47], [3.733, 1.926, 21.277], [5.482, 10.024, 23.286], [1.952, 3.899, 17.43], [7.226, 7.177, 21.277], [0.414, 3.632, 14.525], [7.228, 9.705, 21.467], [2.012, 3.056, 19.471], [10.731, 7.176, 21.273], [8.98, 8.589, 21.757], [7.23, 5.922, 22.861], [1.952, 9.552, 17.828], [3.872, 2.941, 17.476], [8.996, 9.745, 17.678], [7.393, 3.407, 17.762], [5.526, 9.777, 17.938], [1.984, 4.775, 23.283], [3.732, 7.177, 21.276], [5.484, 1.967, 23.236], [8.728, 5.995, 18.881], [8.982, 7.214, 23.227], [3.848, 1.966, 15.375], [7.228, 7.241, 19.187], [10.732, 4.452, 21.468], [5.481, 8.586, 21.758], [1.983, 3.338, 21.756], [10.732, 5.923, 22.856], [5.791, 2.381, 15.707], [7.186, 1.916, 19.124], [2.074, 0.476, 19.373], [5.48, 3.336, 21.76], [7.23, 1.928, 21.276], [8.85, 0.112, 15.964], [6.895, 0.672, 17.38], [8.681, 2.474, 15.078], [5.089, 6.931, 14.41], [3.497, 7.613, 14.97], [3.588, 0.767, 11.294], [5.01, 5.796, 15.798], [3.358, 3.503, 14.341], [3.838, 10.097, 12.524], [7.329, 1.304, 15.544], [10.672, 1.245, 15.507], [5.505, 4.279, 17.288], [6.196, 8.221, 14.671], [2.448, 8.74, 12.873], [7.225, 8.543, 17.67], [2.707, 9.151, 14.642], [10.431, 7.822, 12.603], [9.033, 4.934, 15.946], [1.931, 4.566, 14.273], [3.416, 6.452, 16.375]]}, "run_times": ["melt and quench of 2 cells with the learned potential PET-MAD, 64 runs (164 atoms): 2,126 to 6,002 s each on 4 vCPUs (AMD EPYC, Intel Xeon).", "r²SCAN relaxation, 128 runs (164 atoms): 113 to 1,000 s each on 16 vCPUs (AMD EPYC, Intel Xeon).", "HSE06 single point, 4 runs (164 atoms): 379 to 558 s each on 16 vCPUs (AMD EPYC)."]}